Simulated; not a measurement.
{"formula": "Pb2ZrTiO6", "space_group": "R3m", "property": "point defect", "of": {"defect": "Ti on Zr's site"}, "method": {"name": "r²SCAN supercell at one k-point, searched from several starting structures in PBEsol, corrected for its size, and set against HSE06's band edges", "program": "VASP 6.6.1, with our DFT code for the band edges and the permittivity, and pydefect 0.10.1 for the correction", "known_error": "This sort of defect wasn't checked systematically, but donors' levels deeper than 0.1 eV were 0.4 eV from measured ones on average, and anion vacancies' 0.6 eV; formation energies were 0.5 eV off for Schottky and Frenkel pairs, nearly all in halides, and a like calculation of neutral oxygen vacancies was 0.8 eV off."}, "notes": ["Charges from +4 to −2 were calculated, in a supercell of 60 atoms whose images lie 10.0 Å apart. There, at one mean-value k-point, away from Γ, VASP relaxed 37 defect structures with PBEsol, and then, with r²SCAN, the best at each charge that the defect held. A relaxation stops, often at its first step in the second functional, once it is predicted to gain under 4 meV more in the first or 8 meV in the second, and that gain is counted. One that runs out of steps may have up to 50 meV left. The size correction (after Kumagai and Oba) uses a static permittivity of 30 to 171 by axis.", "The band edges are HSE06's, by our DFT code, 3.9 eV apart. Aligned by the mean electrostatic potential, HSE06's valence-band top lies 0.43 eV below r²SCAN's, and its conduction-band bottom 0.46 eV above r²SCAN's, whose gap is 2.99 eV with the supercell's settings. These values leave out spin–orbit coupling, which narrows the ground state's gap by 0.04 eV. Unless it is said below, a deep level stays put while those edges move, so its depth changes by that edge's shift.", "An electron that might trap itself beside it wasn't sought. This Ti has no valence electron left to give once the defect's charge is 0, so at +4 the further holes are on the host's atoms, some of which may have formed a new bond. Only the nearest neighbours are listed, so longer bonds may be left out.", "The remaining notes are on the crystal's structure and ground state.", "In a wide-gap oxide of Ti, V, Nb, Ta, Mo or W, the gap in r²SCAN is typically 0 to 15% below the measured edge of absorption, by our tests."], "caution": "Some of these results are doubtful; see the notes after them.", "values": {"stable_charges": null, "transition_levels": null, "formation_energy_with_fermi_level_at_valence_band_top_eV": null, "formation_energy_with_fermi_level_in_mid_gap_eV": null}, "structure": {"cell": {"a": 5.735, "c": 14.245}, "sites": [["Pb", "3a", 0, 0, 0], ["Pb", "3a", 0, 0, 0.4975], ["Zr", "3a", 0, 0, 0.7296], ["Ti", "3a", 0, 0, 0.2297], ["O", "9b", 0.1667, 0.8333, 0.2936], ["O", "9b", 0.1768, 0.8232, 0.7987]], "relaxed_in": "r²SCAN", "starting_structure": "a calculated one from the Materials Project"}, "ground_state": {"method": "r²SCAN", "program": "our DFT code", "energy_above_hull_meV_per_atom": 31, "magnetic_order": "none"}, "notes_on_the_results": {"notes": ["The defect's levels aren't settled, since at a charge of +4 the whole cell rearranged. Started from the same rearrangement, the perfect supercell gains nothing that matters in PBEsol, so the rearrangement is the defect's own, and reaches too far for this cell.", "The study goes on without counting those runs of the defect, so none of the numbers below is settled. As the Fermi level rises through the gap, the defect's charge goes from +4 to 0, then −1. (+4/0) isn't settled: at a charge of +3, its electron might trap itself in so polar a crystal, and no distortion that would trap it was calculated. Whatever that state's energy, the charges +4 and +2 cross 0.75 eV above the valence-band top and 3.13 eV below the conduction-band bottom. The charge of 0 may not be stable at all, since the state at a charge of +3 may lie lower. (0/−1) lies 3.32 eV above the valence-band top and 0.56 eV below the conduction-band bottom.", "At a charge of 0, it has 6 O at 1.85 to 2.29 Å, where Zr had 6 O at 2.01 to 2.21 Å. At a charge of −1, with one unpaired electron and 56% of the atoms' spin on two Ti, it has 6 O at 1.83 to 2.23 Å, where Zr had 6 O at 2.01 to 2.21 Å. At a charge of +4, it has 6 O at 1.83 to 2.22 Å, where Zr had 6 O at 2.01 to 2.21 Å, and lies 0.3 Å off the site, and one O atom has moved 1.6 Å off its site.", "Formation energy, not settled: −0.01 eV with the Fermi level in mid-gap (−2.14 eV at the valence-band top and −0.57 eV at the conduction-band bottom), under the conditions of growth that favour the defect most, with chemical potentials, counted from the elements at 0 K, of −8.02 eV for Ti and −9.03 eV for Zr, in equilibrium with solid PbTiO₃ from the Materials Project. Where the energy is below zero, the defect would form until it had moved the Fermi level. These energies put the crystal 31 meV per atom above its competing phases of other formulas, so it is taken as level with them, which narrows the chemical potentials' range or fixes them.", "At a charge of −1 the defect can capture a hole from the valence-band top, which frees 3.32 eV. Its luminescence isn't settled, since its levels aren't, so these numbers are only for information. The atoms then move, by 9.2 amu^½ Å in mass-weighted distance, and give 0.52 eV to phonons, so the emission peaks at 2.80 eV. Of that relaxation, 0.25 eV is the correction for the cell's size, mostly for the ions' polarisation beyond it. The motion and its forces are only those within the cell. By the forces that set off that motion, the phonons' mean energy is 57 meV, and so the Huang–Rhys factor is 9.2. That makes the band 0.41 eV wide at half its height in the cold, and 0.45 eV at 300 K. The two states' parabolas cross 3.7 eV up, which is the classical barrier to capture without light. Any error in HSE06's gap passes into these energies.", "At a charge of +4 and +2 at least one starting structure didn't settle, or rearranged the whole cell, and is left out. Where Ti has a partly filled d or f shell, its levels are less sure, since r²SCAN misplaces such a shell.", "These further numbers aren't settled. Another state at a charge of +4 isn't counted, since the whole cell rearranged. A state at a charge of +3 isn't counted, since this method can't put a further, loosely held hole on the same footing as the trapped first one. If they are counted, then by r²SCAN's own states, at +4, +3, +2, 0, −1 and −2, without the trapped one, (+4/0) lies 0.58 eV above the valence-band top, and the metastable (+4/+3) lies 1.21 eV above the valence-band top.", "The remaining notes are on the crystal's structure and ground state.", "Another structure of this formula, one from the Materials Project in space group P4mm, lies 10 meV per atom below the crystal."]}, "run_times": {"this_property": ["Our DFT code, r²SCAN single point (10 atoms, 4×4×4 k-mesh): 6 s on 4 vCPUs (AMD EPYC).", "Our DFT code, HSE06 single point with band energies (10 atoms, 50 k-points, bands at 3 k-points): 34 s on 16 vCPUs (AMD EPYC).", "Our DFT code, r²SCAN single point with band energies (10 atoms, 5×5×5 k-mesh, bands at 4 k-points): 7 s on 4 vCPUs (AMD EPYC).", "Our DFT code, r²SCAN DFPT Γ-point phonons, permittivity and Born charges with their ground state (10 atoms, 4×4×4 k-mesh, 4×4×4 k-mesh for the density and further k-points of its own for the field's response): 17 s on 16 vCPUs (AMD EPYC).", "Our DFT code, r²SCAN DFPT Γ-point phonons with their ground state (10 atoms, 320 k-points): 36 s on 16 vCPUs (AMD EPYC).", "pydefect, finite-size charge corrections, 49 runs: 2 to 5 s each on 4 vCPUs, summing to 2.1 min.", "Its runs, timed or not, include those on the perfect crystal, and any on an element, but not those behind its hull of competing phases."]}}